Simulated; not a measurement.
{"formula": "NaHSO4", "space_group": "P2_1/c", "property": "dielectric response", "method": {"name": "r²SCAN perturbation theory, at 0 K", "program": "dft"}, "notes": ["Harmonic stretches of bonds to H lie several per cent above the real ones.", "Any group that turns in the real crystal, and would add to the static permittivity, is held here in one orientation.", "The indices and the reflectance, at normal incidence, hold well below the gap and above the vibrations, and the polarisability is by Clausius and Mossotti's relation. A single permittivity is a mean over directions, and the single index and the reflectance follow from the mean electronic permittivity. The principal indices are listed lowest first, and the birefringence is their spread.", "Tensors have x along a and y in the plane of a and b, and a Born tensor is that of the atom at its site's listed position, with a row for each direction of the field. An element's sites are numbered in the structure's order.", "The listed frequencies are harmonic, at Γ and transverse, with each degenerate set given once. Stability away from Γ wasn't calculated.", "The remaining notes are on the crystal's structure and ground state.", "The gap in r²SCAN is typically 20 to 30% too narrow, by our tests."], "values": {"static_permittivity": 4.72, "electronic_permittivity": 2.18, "ionic_permittivity": 2.54, "refractive_index": 1.48, "principal_refractive_indices": [1.46, 1.475, 1.492], "birefringence": 0.032, "reflectance_below_the_gap": 0.037, "electronic_polarisability_Å3_per_formula_unit": 5.55, "static_permittivity_tensor": [[4.71, 0, -0.07], [0, 5.01, 0], [-0.07, 0, 4.44]], "electronic_permittivity_tensor": [[2.16, 0, -0.02], [0, 2.23, 0], [-0.02, 0, 2.15]], "born_charges_e": [{"site": "Na", "mean": 1.16, "tensor": [[1.2, -0.04, 0.03], [0.09, 1.12, 0.01], [0.09, -0.01, 1.16]]}, {"site": "H", "mean": 0.67, "tensor": [[0.66, 0.36, -0.08], [0.54, 0.9, -0.05], [-0.19, -0.11, 0.44]]}, {"site": "S", "mean": 3.22, "tensor": [[2.99, -0.26, -0.08], [-0.02, 3.4, 0.25], [0.02, 0.23, 3.26]]}, {"site": "O1", "mean": -1.24, "tensor": [[-1.24, -0.56, 0.02], [-0.6, -1.53, 0.03], [0.02, 0.06, -0.95]]}, {"site": "O2", "mean": -1.22, "tensor": [[-1.07, -0.15, 0.22], [-0.18, -1.73, 0.28], [0.28, 0.19, -0.86]]}, {"site": "O3", "mean": -1.25, "tensor": [[-1.47, 0.01, -0.47], [0.15, -1.01, 0.17], [-0.52, 0.15, -1.25]]}, {"site": "O4", "mean": -1.34, "tensor": [[-1.05, 0.3, 0.35], [0.33, -1.16, -0.37], [0.29, -0.37, -1.79]]}], "infrared_active_frequencies_cm-1": [84, 92, 98, 103, 126, 130, 140, 140, 166, 173, 187, 195, 202, 238, 241, 412, 422, 445, 450, 566, 569, 575, 580, 597, 600, 793, 793, 834, 843, 1066, 1069, 1168, 1228, 1231, 1254, 1309, 1331, 3186, 3211], "permittivity_that_each_adds": [0.04, 0.0, 0.15, 0.09, 0.19, 0.04, 0.12, 0.0, 0.05, 0.24, 0.33, 0.26, 0.35, 0.03, 0.08, 0.03, 0.01, 0.01, 0.01, 0.01, 0.03, 0.01, 0.01, 0.03, 0.01, 0.0, 0.03, 0.06, 0.03, 0.02, 0.03, 0.09, 0.02, 0.04, 0.0, 0.0, 0.05, 0.02, 0.01], "other_optical_frequencies_cm-1": [68, 75, 100, 104, 108, 119, 119, 131, 149, 164, 167, 178, 186, 194, 196, 211, 213, 224, 417, 425, 425, 429, 548, 561, 580, 587, 604, 604, 784, 798, 839, 856, 1036, 1042, 1163, 1210, 1238, 1238, 1360, 1376, 3150, 3156], "highest_polar_longitudinal_frequency_cm-1": 3235}, "measured": ["Measured on NaHSO4 (triclinic, P-1): refractive index 1.459 (at 589 nm, single value)."], "structure": {"cell": {"a": 5.128, "b": 7.522, "c": 9.292, "beta": 113.06}, "sites": [["Na", "4e", 0.0132, 0.0059, 0.2968], ["H", "4e", 0.3885, 0.542, 0.6256], ["S", "4e", 0.4038, 0.2244, 0.0628], ["O", "4e", 0.2291, 0.1237, 0.5607], ["O", "4e", 0.2831, 0.067, 0.1323], ["O", "4e", 0.2983, 0.7447, 0.3349], ["O", "4e", 0.3641, 0.1698, 0.9038]], "relaxed_in": "r²SCAN", "starting_structure": "a calculated one from the Materials Project"}, "ground_state": {"method": "r²SCAN", "program": "dft", "energy_above_hull_meV_per_atom": 0, "magnetic_order": "none"}, "notes_on_the_results": {"notes": ["Of the 2.54 that the ions add to the mean permittivity, 0.35 comes from the vibration at 202 cm⁻¹ (kinetic energy 83% Na and 14% O), 0.33 from that at 187 cm⁻¹ (73% Na and 21% O) and 0.26 from that at 195 cm⁻¹ (58% Na and 37% O). The lowest vibration that adds 0.1 or more is at 98 cm⁻¹ (97% O), and adds 0.15. The polar vibrations' mean frequency, weighted by what each adds and taken over inverse squares, is 175 cm⁻¹. That leaves out those under 98 cm⁻¹, which together add only 0.05.", "The lowest optical vibration's kinetic energy is 68% O and 22% S, and the highest one's 94% H.", "The structure's symmetry forbids piezoelectricity."], "on_the_method": {"known_error": "In our tests against measurements, in r²SCAN, electronic permittivities of main-group and closed-shell compounds were typically 4% too high (65 crystals), and static ones under 20 were 4% off (85, mostly measured at room temperature), but no tested crystal was molecular or hydrogen-bonded."}}, "run_times": {"this_property": ["r²SCAN DFPT Γ-point phonons, permittivity and Born charges with their ground state (28 atoms, 36 k-points, further k-points of its own for the field's response): 54 s on 16 vCPUs (AMD EPYC)."]}}